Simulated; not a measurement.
{"material": "amorphous SiO₂/largely crystalline HfO₂ with an oxide layer of 75% Lu and 25% Dy", "family": "dipole layers between amorphous silica and largely crystalline hafnia", "design": {"dopant": "Dy", "codopant": "Lu", "share": 75}, "added_cations_1e14_per_cm2": {"Dy": 1.81, "Lu": 5.44}, "method": "Learned potentials made this structure. NEP89 quenched the two films, and PET-MAD relaxed them, and then, with every mass set to 25 u, melted the middle of the stack at 5000 K, held it at 3200 K for 4.5 ps, cooled it to 1400 K in 9 ps and then to 100 K, and relaxed it. r²SCAN in our DFT code at 500 eV (PAW, Γ point, dipole correction) then relaxed it for up to 12 steps, towards 0.12 eV/Å. Atoms tagged 0 stayed where the potentials put them, and those tagged 2 moved as one body. The undoped stacks' and crystalline oxides' values were calculated beforehand in our DFT code, with the same PAW files. A threshold shift is the vacuum step of a blank, which is the same stack with a layer of HfO₂, less this stack's. The learned potential is poor for open 4f shells, so it melted Y in place of Dy, and only the DFT relaxation tells the two apart. There Dy is trivalent, with its 4f electrons held in the core, so their levels are left out of the gap.", "check_against_measurements": "This method missed its check: for six elements, differences between mean shifts were 0.32 V off, where 0.25 was allowed and predicting no change gives 0.44. That supports a large change's direction, and not its size. The other quantities are unchecked. Measured with Dy alone, in other stacks: about −0.25 V from a 1 nm cap, of which an unknown share reached the interface (Van Elshocht et al., Journal of Vacuum Science and Technology B 27, 209, 2009). No measured shift was compared for Lu.", "limits": "There is no silicon channel, gate metal or fixed charge, and the layer was put at the interface by hand. The potentials have no explicit long-range electrostatics. PET-MAD's energies favour large dipoles more than r²SCAN's do, so it probably exaggerates differences between layers. The slab's free faces can set its gap. The melt's height is fixed by an assumed volume for each oxide, which the added thickness mostly repeats.", "note": "This is one small glass. Its step scatters from glass to glass by 0.6 to 1.2 V, depending on the layer, so only the mean of many is a prediction. A state's shares are as our DFT code divides it among the atoms, and another division would give other shares.", "caution": "Some of these results are doubtful; see the notes after them.", "zero_of_the_shifts": "The blank only adds HfO₂ to HfO₂, which should shift nothing, yet its vacuum step lies 0.26 ± 0.05 V from that of the stack with no layer, for an unknown cause. So the zero of these shifts is unsure by about that much, and those from the blank were mostly more negative than the measured ones.", "threshold_shift_of_all_cells_V": {"mean": -0.384, "standard_error": 0.072, "cells": 127, "mean_from_the_stack_with_no_layer": -0.117}, "r2SCAN": {"vacuum_step_hafnia_less_silica_eV": -0.651, "slab_gap_eV": 4.01, "highest_filled_state_shares": {"O": 0.96, "Si": 0.0, "Hf": 0.04, "Lu": 0.0, "Dy": 0.0}, "lowest_empty_state_shares": {"O": 0.59, "Si": 0.05, "Hf": 0.19, "Lu": 0.14, "Dy": 0.03}, "threshold_shift_V": -0.315, "largest_force_left_eV_per_angstrom": 0.413, "dopants": {"Dy": {"effective_coordination_number": 5.39, "oxygen_bond_angstrom": 2.287, "share_of_its_oxygens_on_Si": 0.8, "share_of_its_oxygens_on_Hf": 0.2}, "Lu": {"effective_coordination_number": 5.08, "oxygen_bond_angstrom": 2.204, "share_of_its_oxygens_on_Si": 0.68, "share_of_its_oxygens_on_Hf": 0.48}}, "Si_O_Si_bridges": 37, "oxygens_on_one_Si": 22, "O_O_bonds": 0}, "HSE06_on_that_structure": {"vacuum_step_hafnia_less_silica_eV": -0.706, "slab_gap_eV": 5.053}, "structure_from_the_learned_potentials": {"cell_angstrom": [10.5, 10.5, 29.0], "elements": "O Si Si Si O O O Si O O O O O O O Si O O Si Si O O Si O O Si O O Si O Si O Si O Si O O O Si O O O O O Si Si O O O Si O O O O Si O O Si O O O O O Si O Si O Si Si Si O O O O Hf O O O Hf Hf O Hf O Hf Hf O O Hf O O O O Hf O O O O Hf Hf O O O Hf O O Hf O O O O Hf O Hf Hf O O Hf Hf Hf O O O O O O O O O Hf O O Hf Hf Hf Hf O O O O Hf O O O O Lu O O O Dy O O O Dy Lu O O O Lu Lu O Lu O Lu O", "tags": "00010101100101010011101101110001011110000001000010010101011110101100010112121211111222221212111212222222112122211212121121221211112122121122211111111111111111111111", "positions_angstrom": [[7.743, 0.365, 5.57], [9.655, 6.299, 8.189], [7.18, 1.645, 6.445], [9.495, 7.081, 11.23], [1.966, 5.513, 5.772], [2.665, 4.046, 9.642], [10.245, 7.582, 7.404], [2.739, 9.454, 10.295], [1.624, 10.496, 10.928], [6.762, 8.245, 5.376], [7.498, 1.3, 8.023], [9.698, 0.653, 10.625], [8.402, 5.485, 7.538], [5.577, 2.025, 18.062], [0.429, 5.288, 8.11], [1.575, 0.608, 14.734], [3.124, 0.401, 6.796], [3.268, 7.054, 7.534], [3.534, 8.965, 15.8], [2.208, 3.654, 11.126], [3.985, 6.135, 12.274], [9.973, 4.476, 5.819], [5.048, 6.889, 11.26], [5.92, 0.708, 12.043], [5.882, 6.712, 7.363], [2.58, 3.456, 15.148], [6.33, 5.935, 11.682], [6.943, 9.948, 10.118], [1.796, 0.036, 7.666], [5.55, 1.588, 6.246], [4.544, 6.226, 8.121], [2.879, 8.115, 11.137], [3.195, 3.532, 8.213], [9.311, 6.779, 9.671], [1.908, 3.716, 18.172], [6.106, 2.189, 14.134], [3.895, 4.286, 14.644], [1.057, 1.199, 8.561], [6.973, 10.341, 8.572], [4.412, 6.795, 5.236], [4.245, 4.676, 7.739], [9.366, 8.758, 5.384], [4.045, 2.17, 8.322], [5.545, 8.409, 11.726], [7.913, 9.271, 5.965], [8.308, 4.665, 6.141], [7.144, 5.593, 5.337], [2.264, 9.379, 8.712], [3.463, 3.114, 11.939], [2.872, 6.86, 5.957], [5.365, 10.351, 8.214], [4.746, 6.591, 9.689], [7.734, 9.245, 7.613], [4.175, 10.229, 10.45], [6.051, 6.814, 5.751], [0.927, 2.576, 10.96], [7.751, 3.126, 6.115], [5.617, 9.92, 11.085], [2.385, 9.637, 14.712], [7.615, 3.07, 12.518], [4.035, 7.475, 15.328], [1.903, 3.441, 7.201], [9.26, 5.698, 12.072], [0.908, 4.65, 6.678], [1.411, 4.839, 11.934], [6.999, 1.573, 12.867], [0.64, 10.018, 6.695], [0.274, 8.526, 6.204], [4.538, 0.976, 7.364], [0.658, 1.111, 10.18], [1.712, 7.989, 5.566], [0.555, 0.81, 13.498], [8.775, 0.487, 19.904], [2.064, 5.707, 21.942], [10.157, 2.051, 19.641], [10.037, 2.212, 21.736], [1.15, 3.985, 14.613], [2.065, 9.208, 21.945], [4.367, 1.929, 19.72], [6.841, 3.887, 18.371], [7.944, 9.223, 18.286], [10.202, 5.875, 19.501], [8.821, 7.356, 19.87], [3.531, 9.206, 23.343], [6.195, 0.463, 22.241], [7.31, 2.214, 21.943], [4.783, 5.712, 21.759], [6.195, 7.461, 22.241], [0.782, 0.362, 20.162], [4.826, 0.46, 23.715], [2.599, 8.782, 17.117], [7.641, 3.963, 23.76], [7.625, 7.225, 18.164], [5.803, 3.939, 20.075], [0.283, 3.987, 20.158], [7.308, 9.213, 21.946], [0.823, 7.57, 20.082], [3.531, 2.206, 23.343], [8.788, 2.212, 23.324], [10.08, 7.462, 23.69], [7.639, 0.464, 23.758], [10.036, 5.711, 21.736], [3.53, 5.706, 23.341], [4.782, 9.212, 21.76], [1.044, 6.945, 14.895], [9.093, 0.61, 15.185], [2.383, 7.456, 23.759], [8.288, 2.483, 18.613], [2.383, 3.957, 23.759], [4.826, 7.458, 23.716], [0.951, 0.457, 22.224], [5.079, 5.281, 17.812], [9.667, 9.177, 19.705], [0.951, 3.956, 22.221], [3.343, 0.353, 19.253], [2.382, 0.456, 23.764], [5.147, 5.876, 15.878], [8.788, 5.71, 23.323], [4.528, 5.948, 19.647], [1.05, 5.136, 17.983], [10.081, 3.958, 23.692], [8.319, 5.215, 18.568], [10.078, 0.461, 23.691], [4.826, 3.96, 23.717], [6.161, 7.023, 19.662], [4.784, 2.213, 21.76], [0.432, 9.313, 18.213], [6.53, 3.735, 16.359], [2.288, 9.145, 19.126], [3.107, 3.659, 19.302], [2.065, 2.205, 21.945], [7.572, 3.73, 14.717], [0.95, 7.458, 22.221], [8.786, 9.211, 23.323], [7.28, 0.632, 18.585], [7.31, 5.712, 21.944], [3.385, 7.482, 19.436], [7.456, 0.786, 16.407], [7.641, 7.461, 23.758], [6.195, 3.962, 22.242], [10.036, 9.211, 21.736], [6.241, 5.29, 14.224], [9.665, 7.02, 17.227], [6.001, 0.642, 20.111], [4.99, 4.3, 12.698], [0.332, 7.873, 11.696], [8.907, 5.212, 14.537], [0.91, 2.447, 18.15], [10.161, 3.724, 12.841], [9.205, 2.607, 14.768], [0.516, 0.465, 15.986], [2.727, 1.802, 14.919], [1.982, 6.89, 12.767], [0.412, 8.593, 16.18], [4.69, 10.044, 15.975], [8.175, 0.551, 13.299], [6.706, 6.941, 16.378], [0.059, 5.492, 15.951], [7.656, 6.636, 13.218], [9.461, 9.214, 14.66], [5.37, 1.461, 15.998], [2.745, 3.648, 16.751], [9.845, 9.835, 12.3], [8.405, 8.127, 11.878]]}, "structure_after_r2SCAN": {"cell_angstrom": [10.5, 10.5, 29.0], "elements": "O Si Si Si O O O Si O O O O O O O Si O O Si Si O O Si O O Si O O Si O Si O Si O Si O O O Si O O O O O Si Si O O O Si O O O O Si O O Si O O O O O Si O Si O Si Si Si O O O O Hf O O O Hf Hf O Hf O Hf Hf O O Hf O O O O Hf O O O O Hf Hf O O O Hf O O Hf O O O O Hf O Hf Hf O O Hf Hf Hf O O O O O O O O O Hf O O Hf Hf Hf Hf O O O O Hf O O O O Lu O O O Dy O O O Dy Lu O O O Lu Lu O Lu O Lu O", "tags": "00010101100101010011101101110001011110000001000010010101011110101100010112121211111222221212111212222222112122211212121121221211112122121122211111111111111111111111", "positions_angstrom": [[7.743, 0.365, 5.57], [9.655, 6.299, 8.189], [7.18, 1.645, 6.445], [9.334, 6.806, 11.28], [1.966, 5.513, 5.772], [2.596, 4.02, 9.622], [10.245, 7.582, 7.404], [2.652, 9.406, 10.303], [1.474, 10.427, 10.873], [6.762, 8.245, 5.376], [7.498, 1.3, 8.023], [9.581, 0.636, 10.405], [8.402, 5.485, 7.538], [5.334, 1.229, 17.958], [0.429, 5.288, 8.11], [1.415, -0.236, 14.618], [3.124, 0.401, 6.796], [3.268, 7.054, 7.534], [3.316, 8.221, 15.803], [2.155, 3.578, 11.101], [3.922, 6.004, 12.213], [9.973, 4.476, 5.819], [5.115, 6.731, 11.299], [5.886, 0.583, 11.926], [5.882, 6.712, 7.363], [2.516, 2.664, 14.976], [6.333, 5.816, 11.862], [6.924, 9.818, 10.081], [1.796, 0.036, 7.666], [5.55, 1.588, 6.246], [4.544, 6.226, 8.121], [2.698, 8.091, 11.156], [3.195, 3.532, 8.213], [9.205, 6.646, 9.685], [1.773, 2.809, 18.042], [6.2, 1.607, 14.182], [3.84, 3.554, 14.581], [1.057, 1.199, 8.561], [6.973, 10.341, 8.572], [4.412, 6.795, 5.236], [4.245, 4.676, 7.739], [9.366, 8.758, 5.384], [4.045, 2.17, 8.322], [5.452, 8.305, 11.668], [7.913, 9.271, 5.965], [8.308, 4.665, 6.141], [7.144, 5.593, 5.337], [2.264, 9.379, 8.712], [3.421, 2.97, 11.833], [2.872, 6.86, 5.957], [5.365, 10.351, 8.214], [4.791, 6.504, 9.705], [7.734, 9.245, 7.613], [4.1, 10.16, 10.427], [6.051, 6.814, 5.751], [0.857, 2.497, 10.963], [7.751, 3.126, 6.115], [5.546, 9.783, 11.009], [2.271, 8.817, 14.565], [7.783, 2.622, 12.632], [3.894, 6.746, 15.381], [1.903, 3.441, 7.201], [9.167, 5.452, 12.148], [0.908, 4.65, 6.678], [1.361, 4.727, 11.943], [7.047, 1.167, 12.854], [0.64, 10.018, 6.695], [0.274, 8.526, 6.204], [4.538, 0.976, 7.364], [0.58, 1.088, 10.123], [1.712, 7.989, 5.566], [0.339, -0.102, 13.424], [8.482, -0.331, 19.793], [1.667, 4.846, 21.871], [9.892, 1.229, 19.551], [9.64, 1.351, 21.664], [1.107, 3.25, 14.441], [1.668, 8.347, 21.874], [4.112, 1.085, 19.641], [6.583, 3.046, 18.349], [7.466, 8.328, 18.357], [9.919, 5.084, 19.247], [8.455, 6.488, 19.778], [3.134, 8.345, 23.271], [5.798, -0.398, 22.169], [6.913, 1.354, 21.872], [4.386, 4.852, 21.687], [5.798, 6.6, 22.17], [0.472, -0.52, 20.096], [4.429, -0.401, 23.644], [2.295, 8.071, 17.059], [7.244, 3.102, 23.688], [6.946, 6.347, 18.454], [5.489, 3.072, 20.014], [-0.079, 3.162, 20.035], [6.911, 8.352, 21.874], [0.442, 6.772, 19.995], [3.134, 1.345, 23.271], [8.39, 1.35, 23.252], [9.683, 6.601, 23.619], [7.242, -0.397, 23.687], [9.639, 4.85, 21.664], [3.133, 4.846, 23.269], [4.385, 8.351, 21.688], [0.884, 6.278, 14.805], [8.872, -0.191, 15.125], [1.986, 6.595, 23.688], [8.053, 1.689, 18.53], [1.986, 3.096, 23.687], [4.429, 6.597, 23.645], [0.554, -0.404, 22.152], [5.133, 4.824, 17.924], [9.287, 8.314, 19.64], [0.554, 3.095, 22.15], [3.031, -0.456, 19.211], [1.985, -0.405, 23.692], [5.128, 5.201, 15.891], [8.39, 4.849, 23.252], [4.048, 5.074, 19.655], [0.96, 4.21, 17.896], [9.684, 3.097, 23.62], [7.953, 4.463, 18.513], [9.681, -0.4, 23.62], [4.429, 3.099, 23.646], [5.654, 6.32, 19.982], [4.386, 1.352, 21.688], [0.052, 8.547, 18.148], [6.261, 3.169, 16.332], [1.904, 8.377, 19.075], [2.962, 2.941, 19.183], [1.668, 1.344, 21.874], [7.558, 3.14, 14.813], [0.553, 6.597, 22.15], [8.39, 8.35, 23.252], [6.995, -0.207, 18.51], [6.913, 4.851, 21.873], [2.966, 6.613, 19.339], [7.237, -0.036, 16.358], [7.244, 6.6, 23.686], [5.798, 3.101, 22.17], [9.639, 8.35, 21.664], [6.274, 4.797, 14.249], [9.799, 6.039, 17.316], [5.685, -0.186, 20.02], [4.925, 4.162, 12.658], [0.2, 7.613, 11.635], [8.941, 4.605, 14.556], [0.809, 1.529, 18.156], [10.079, 3.566, 12.739], [9.014, 1.874, 15.102], [0.325, -0.43, 15.841], [2.539, 1.003, 14.682], [1.917, 6.795, 12.757], [0.075, 7.76, 16.173], [4.429, 9.348, 16.009], [8.11, -0.005, 13.195], [6.619, 6.329, 16.375], [0.152, 4.694, 15.9], [7.812, 6.45, 13.706], [8.828, 8.254, 14.915], [5.234, 0.732, 15.885], [2.614, 2.688, 16.616], [9.681, 9.59, 11.85], [8.278, 7.828, 11.974]]}, "notes_on_the_results": {"known_limit": "Where our DFT code holds a lanthanide's 4f shell in the core, it uses pslibrary's PAW files with an added f projector. That projector was set by agreement with VASP, so a repeat in VASP isn't wholly independent. "}, "run_times": ["melt and quench of 2 cells with the learned potential PET-MAD, 64 runs (164 atoms): 2,667 to 5,602 s each on 4 vCPUs (AMD EPYC, Intel Xeon).", "r²SCAN relaxation in our DFT code, 127 runs (164 atoms): 112 to 2,844 s each on 16 vCPUs (AMD EPYC, Intel Xeon).", "HSE06 single point in our DFT code, 4 runs (164 atoms): 563 to 2,771 s each on 16 vCPUs (AMD EPYC, Intel Xeon)."]}